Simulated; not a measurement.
{"formula": "CsMo3S3", "space_group": "P6_3/m", "property": "band gap", "method": {"name": "HSE06, without phonons or spin–orbit coupling", "program": "dft", "known_error": "In our tests HSE06 closed several narrow gaps, of up to 0.3 eV, and an optical one of 0.75 eV. A zero can also be false where the real crystal has a lower symmetry."}, "notes": ["The calculation keeps the crystal's symmetry, so it could miss a gap that needs orbitals or charges to order, or atoms to pair."], "caution": "The crystal's structure or ground state is in some doubt; see the notes after the results.", "structure": {"cell": {"a": 9.414, "c": 4.426}, "sites": [["Cs", "2c", "1/3", "2/3", 0.25], ["Mo", "6h", 0.0249, 0.1728, 0.25], ["S", "6h", 0.3276, 0.2786, 0.25]], "relaxed_in": "r²SCAN", "starting_structure": "a calculated one from the Materials Project"}, "values": {"band_gap_eV": 0.0}, "ground_state": {"method": "r²SCAN", "program": "dft", "energy_above_hull_meV_per_atom": 0, "band_gap_eV": 0.0, "magnetic_order": "none"}, "notes_on_the_results": {"notes": ["The bands touch, cross or nearly do, so any gap is under 0.05 eV.", "The band edges aren't followed once the gap has closed, so how far the bands overlap or have crossed is unknown.", "The remaining notes are on the crystal's structure and ground state.", "The ground state's bands, in r²SCAN, touch or overlap only slightly, and that functional can close a real gap."]}, "run_times": {"this_property": ["HSE06 single point with band energies (14 atoms, 54 k-points, bands at 4 k-points): 2.0 min on 16 vCPUs (AMD EPYC).", "HSE06 single point (14 atoms, 54 k-points): 63 s on 16 vCPUs (AMD EPYC).", "Together these used 48 vCPU-minutes."]}}